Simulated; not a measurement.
{"series": "Core levels after adsorption of MoO2Cl2 on Si(100)", "what_changes": "how the surface is ended", "about": "These values are gathered from the members' own records, and the series may have further members that aren't given here. A pair of members is compared in the methods that have both. The methods disagree on it if two put it in opposite orders, each by more than any stated margin, and it's otherwise too close to tell if one is within that margin. Signs are counted likewise. A percentage is null where the mean size is within the margin. Agreement between methods doesn't show that they're right.", "quantities": [{"quantity": "Mo 3d5/2 binding energy from the clean face's vacuum level, in eV", "methods_and_checks": ["Plane-wave PAW DFT in VASP 6.6.1, as the difference of total energies with and without a core hole, corrected on a surface for the hole's periodic images. Each functional takes the same structure, which r²SCAN+rVV10 in our DFT code relaxed, mostly from a learned potential's proposal. Each element's binding energies are tied to one measured line, so the functionals' agreement on their size shows little, and it's their changes between members that test them. The runs have a frozen core, and on our test molecules r²SCAN's 2p shifts of Al, Si, P and S were on average 6 to 7% larger than all-electron PySCF's, by up to 0.6 eV, and some metals' were off by as large a share or more. A small shift whose initial- and final-state parts nearly cancel can be off by a larger one. A member with unlike atoms of an element gives the sort that its note names. Unless the quantity names an element, that atom can be of another element from one member to the next, as the one that binds comes first. Outside metals each face has its own zero, its vacuum level, so a change of binding energy between faces includes that of their potentials, and spectra wouldn't show it as it stands. Members can differ in their site and coverage, and their own records have the known errors."], "members": [{"member": "bare Si(100), with buckled dimers (p(2×2))", "note": "3d5/2 of Mo in MoO2Cl2, bonded to 2 O and 2 Cl; its own record has a doubt; its sort is unchecked against measurements. Its energy was slow to settle, probably as electrons drifted into a level that the hole pulls down, so every functional's value may include some or all of that transfer.", "r²SCAN": 235.04, "HSE06": 235.0, "PBEsol": 234.75}, {"member": "Si(100)-(2×1), with one F on each dimer atom", "note": "3d5/2 of Mo in MoO2Cl2, bonded to 2 O and 2 Cl; its own record has a doubt; its sort is unchecked against measurements. Its energy was slow to settle, probably as electrons drifted into a level that the hole pulls down, so every functional's value may include some or all of that transfer. Its values, but for PBEsol's, are from a second start, which stops sooner, with less transfer of electrons, and where a transfer is real the first may be the better.", "HSE06": 237.79, "PBEsol": 236.82}, {"member": "Si(100)-(2×1), with one NH₂ and one H on each dimer, and every NH₂ on the same side of the row", "note": "3d5/2 of Mo in MoO2Cl2, bonded to 2 O and 2 Cl, and to 2 N of the surface; its own record has a doubt; its sort is unchecked against measurements. Its energy was slow to settle, probably as electrons drifted into a level that the hole pulls down, so every functional's value may include some or all of that transfer.", "r²SCAN": 235.5, "HSE06": 236.25, "PBEsol": 235.05}, {"member": "Si(100)-(2×1), with one OH and one H on each dimer, and every OH on the same side of the row", "note": "3d5/2 of Mo in MoO2Cl2, bonded to 2 O and 2 Cl, and to O of the surface; its own record has a doubt; its sort is unchecked against measurements. Its energy was slow to settle, probably as electrons drifted into a level that the hole pulls down, so every functional's value may include some or all of that transfer.", "r²SCAN": 235.93, "HSE06": 236.79, "PBEsol": 235.45}]}, {"quantity": "shift from free MoO2Cl2's Mo bonded to 2 O and 2 Cl, in eV", "methods_and_checks": ["Plane-wave PAW DFT in VASP 6.6.1, as the difference of total energies with and without a core hole, corrected on a surface for the hole's periodic images. Each functional takes the same structure, which r²SCAN+rVV10 in our DFT code relaxed, mostly from a learned potential's proposal. Each element's binding energies are tied to one measured line, so the functionals' agreement on their size shows little, and it's their changes between members that test them. The runs have a frozen core, and on our test molecules r²SCAN's 2p shifts of Al, Si, P and S were on average 6 to 7% larger than all-electron PySCF's, by up to 0.6 eV, and some metals' were off by as large a share or more. A small shift whose initial- and final-state parts nearly cancel can be off by a larger one. A member with unlike atoms of an element gives the sort that its note names. Unless the quantity names an element, that atom can be of another element from one member to the next, as the one that binds comes first. Outside metals each face has its own zero, its vacuum level, so a change of binding energy between faces includes that of their potentials, and spectra wouldn't show it as it stands. Members can differ in their site and coverage, and their own records have the known errors."], "members": [{"member": "bare Si(100), with buckled dimers (p(2×2))", "note": "3d5/2 of Mo in MoO2Cl2, bonded to 2 O and 2 Cl; counted from free MoO2Cl2's Mo bonded to 2 O and 2 Cl; its own record has a doubt; its sort is unchecked against measurements. Its energy was slow to settle, probably as electrons drifted into a level that the hole pulls down, so every functional's value may include some or all of that transfer.", "r²SCAN": -4.58, "HSE06": -5.27, "PBEsol": -4.39}, {"member": "Si(100)-(2×1), with one F on each dimer atom", "note": "3d5/2 of Mo in MoO2Cl2, bonded to 2 O and 2 Cl; counted from free MoO2Cl2's Mo bonded to 2 O and 2 Cl; its own record has a doubt; its sort is unchecked against measurements. Its energy was slow to settle, probably as electrons drifted into a level that the hole pulls down, so every functional's value may include some or all of that transfer. Its values, but for PBEsol's, are from a second start, which stops sooner, with less transfer of electrons, and where a transfer is real the first may be the better.", "HSE06": -2.48, "PBEsol": -2.32}, {"member": "Si(100)-(2×1), with one NH₂ and one H on each dimer, and every NH₂ on the same side of the row", "note": "3d5/2 of Mo in MoO2Cl2, bonded to 2 O and 2 Cl, and to 2 N of the surface; counted from free MoO2Cl2's Mo bonded to 2 O and 2 Cl; its own record has a doubt; its sort is unchecked against measurements. Its energy was slow to settle, probably as electrons drifted into a level that the hole pulls down, so every functional's value may include some or all of that transfer.", "r²SCAN": -4.11, "HSE06": -4.02, "PBEsol": -4.09}, {"member": "Si(100)-(2×1), with one OH and one H on each dimer, and every OH on the same side of the row", "note": "3d5/2 of Mo in MoO2Cl2, bonded to 2 O and 2 Cl, and to O of the surface; counted from free MoO2Cl2's Mo bonded to 2 O and 2 Cl; its own record has a doubt; its sort is unchecked against measurements. Its energy was slow to settle, probably as electrons drifted into a level that the hole pulls down, so every functional's value may include some or all of that transfer.", "r²SCAN": -3.69, "HSE06": -3.48, "PBEsol": -3.69}]}, {"quantity": "Cl 2p3/2 binding energy from the clean face's vacuum level, in eV", "methods_and_checks": ["Plane-wave PAW DFT in VASP 6.6.1, as the difference of total energies with and without a core hole, corrected on a surface for the hole's periodic images. Each functional takes the same structure, which r²SCAN+rVV10 in our DFT code relaxed, mostly from a learned potential's proposal. Each element's binding energies are tied to one measured line, so the functionals' agreement on their size shows little, and it's their changes between members that test them. The runs have a frozen core, and on our test molecules r²SCAN's 2p shifts of Al, Si, P and S were on average 6 to 7% larger than all-electron PySCF's, by up to 0.6 eV, and some metals' were off by as large a share or more. A small shift whose initial- and final-state parts nearly cancel can be off by a larger one. A member with unlike atoms of an element gives the sort that its note names. Unless the quantity names an element, that atom can be of another element from one member to the next, as the one that binds comes first. Outside metals each face has its own zero, its vacuum level, so a change of binding energy between faces includes that of their potentials, and spectra wouldn't show it as it stands. Members can differ in their site and coverage, and their own records have the known errors."], "members": [{"member": "bare Si(100), with buckled dimers (p(2×2))", "note": "2p3/2 of Cl in MoO2Cl2, bonded to Mo, and to Si of the surface; its sort is unchecked against measurements", "r²SCAN": 204.8, "HSE06": 204.85, "PBEsol": 204.62}, {"member": "Si(100)-(2×1), with one F on each dimer atom", "note": "2p3/2 of Cl in MoO2Cl2, bonded to Mo; its own record has a doubt; its sort is unchecked against measurements. Its energy was slow to settle, probably as electrons drifted into a level that the hole pulls down, so every functional's value may include some or all of that transfer.", "r²SCAN": 204.75, "HSE06": 204.75, "PBEsol": 204.77}, {"member": "Si(100)-(2×1), with one NH₂ and one H on each dimer, and every NH₂ on the same side of the row", "note": "2p3/2 of Cl in MoO2Cl2, bonded to Mo; its sort is unchecked against measurements", "r²SCAN": 202.53, "HSE06": 202.57, "PBEsol": 202.56}, {"member": "Si(100)-(2×1), with one OH and one H on each dimer, and every OH on the same side of the row", "note": "2p3/2 of Cl in MoO2Cl2, bonded to Mo; its own record has a doubt; its sort is unchecked against measurements. Its energy was slow to settle, probably as electrons drifted into a level that the hole pulls down, so every functional's value may include some or all of that transfer. Its values, but for PBEsol's, are from a second start, which stops sooner, with less transfer of electrons, and where a transfer is real the first may be the better.", "HSE06": 203.81, "PBEsol": 203.67}]}, {"quantity": "shift from free MoO2Cl2's Cl bonded to Mo, in eV", "methods_and_checks": ["Plane-wave PAW DFT in VASP 6.6.1, as the difference of total energies with and without a core hole, corrected on a surface for the hole's periodic images. Each functional takes the same structure, which r²SCAN+rVV10 in our DFT code relaxed, mostly from a learned potential's proposal. Each element's binding energies are tied to one measured line, so the functionals' agreement on their size shows little, and it's their changes between members that test them. The runs have a frozen core, and on our test molecules r²SCAN's 2p shifts of Al, Si, P and S were on average 6 to 7% larger than all-electron PySCF's, by up to 0.6 eV, and some metals' were off by as large a share or more. A small shift whose initial- and final-state parts nearly cancel can be off by a larger one. A member with unlike atoms of an element gives the sort that its note names. Unless the quantity names an element, that atom can be of another element from one member to the next, as the one that binds comes first. Outside metals each face has its own zero, its vacuum level, so a change of binding energy between faces includes that of their potentials, and spectra wouldn't show it as it stands. Members can differ in their site and coverage, and their own records have the known errors."], "members": [{"member": "bare Si(100), with buckled dimers (p(2×2))", "note": "2p3/2 of Cl in MoO2Cl2, bonded to Mo, and to Si of the surface; counted from free MoO2Cl2's Cl bonded to Mo; its sort is unchecked against measurements", "r²SCAN": -1.75, "HSE06": -1.74, "PBEsol": -1.95}, {"member": "Si(100)-(2×1), with one F on each dimer atom", "note": "2p3/2 of Cl in MoO2Cl2, bonded to Mo; counted from free MoO2Cl2's Cl bonded to Mo; its own record has a doubt; its sort is unchecked against measurements. Its energy was slow to settle, probably as electrons drifted into a level that the hole pulls down, so every functional's value may include some or all of that transfer.", "r²SCAN": -1.79, "HSE06": -1.84, "PBEsol": -1.8}, {"member": "Si(100)-(2×1), with one NH₂ and one H on each dimer, and every NH₂ on the same side of the row", "note": "2p3/2 of Cl in MoO2Cl2, bonded to Mo; counted from free MoO2Cl2's Cl bonded to Mo; its sort is unchecked against measurements", "r²SCAN": -4.01, "HSE06": -4.02, "PBEsol": -4.01}, {"member": "Si(100)-(2×1), with one OH and one H on each dimer, and every OH on the same side of the row", "note": "2p3/2 of Cl in MoO2Cl2, bonded to Mo; counted from free MoO2Cl2's Cl bonded to Mo; its own record has a doubt; its sort is unchecked against measurements. Its energy was slow to settle, probably as electrons drifted into a level that the hole pulls down, so every functional's value may include some or all of that transfer. Its values, but for PBEsol's, are from a second start, which stops sooner, with less transfer of electrons, and where a transfer is real the first may be the better.", "r²SCAN": -2.83, "HSE06": -2.78, "PBEsol": -2.9}], "agreement": {"margin": 0.1, "all methods": {"on_each_member's_sign": {"agree": 4, "disagree": 0}, "on_each_pair's_order": {"agree": 5, "disagree": 0, "too_close_to_tell": 1}}, "HSE06 against r²SCAN": {"on_each_member's_sign": {"agree": 4, "disagree": 0}, "on_each_pair's_order": {"agree": 5, "disagree": 0, "too_close_to_tell": 1}, "mean_difference": 0.0, "mean_absolute_difference_as_percent_of_the_mean_size": 1.2, "mean_absolute_difference_in_changes_between_members_as_percent_of_their_mean_size": 4.1}, "PBEsol against r²SCAN": {"on_each_member's_sign": {"agree": 4, "disagree": 0}, "on_each_pair's_order": {"agree": 5, "disagree": 0, "too_close_to_tell": 1}, "mean_difference": -0.07, "mean_absolute_difference_as_percent_of_the_mean_size": 2.7, "mean_absolute_difference_in_changes_between_members_as_percent_of_their_mean_size": 8.4}}}, {"quantity": "O 1s binding energy from the clean face's vacuum level, in eV", "methods_and_checks": ["Plane-wave PAW DFT in VASP 6.6.1, as the difference of total energies with and without a core hole, corrected on a surface for the hole's periodic images. Each functional takes the same structure, which r²SCAN+rVV10 in our DFT code relaxed, mostly from a learned potential's proposal. Each element's binding energies are tied to one measured line, so the functionals' agreement on their size shows little, and it's their changes between members that test them. The runs have a frozen core, and on our test molecules r²SCAN's 2p shifts of Al, Si, P and S were on average 6 to 7% larger than all-electron PySCF's, by up to 0.6 eV, and some metals' were off by as large a share or more. A small shift whose initial- and final-state parts nearly cancel can be off by a larger one. A member with unlike atoms of an element gives the sort that its note names. Unless the quantity names an element, that atom can be of another element from one member to the next, as the one that binds comes first. Outside metals each face has its own zero, its vacuum level, so a change of binding energy between faces includes that of their potentials, and spectra wouldn't show it as it stands. Members can differ in their site and coverage, and their own records have the known errors."], "members": [{"member": "bare Si(100), with buckled dimers (p(2×2))", "note": "1s of O in MoO2Cl2, bonded to Mo, and to Si of the surface; the mean of 1 at 536.22 and 1 at 536.26 in r²SCAN; its own record has a doubt; its sort is unchecked against measurements. At least one line's energy was slow to settle, probably as electrons drifted into a level that the hole pulls down, so every functional's value may include some or all of that transfer.", "HSE06": 536.14, "PBEsol": 536.3}, {"member": "Si(100)-(2×1), with one F on each dimer atom", "note": "1s of O in MoO2Cl2, bonded to Mo, and to Si of the surface; its own record has a doubt; its sort is unchecked against measurements. Its energy was slow to settle, probably as electrons drifted into a level that the hole pulls down, so every functional's value may include some or all of that transfer.", "r²SCAN": 536.84, "HSE06": 536.85, "PBEsol": 536.93}, {"member": "Si(100)-(2×1), with one NH₂ and one H on each dimer, and every NH₂ on the same side of the row", "note": "1s of O in MoO2Cl2, bonded to Mo; its own record has a doubt; its sort is unchecked against measurements. Its energy was slow to settle, probably as electrons drifted into a level that the hole pulls down, so every functional's value may include some or all of that transfer. Its values, but for PBEsol's, are from a second start, which stops sooner, with less transfer of electrons, and where a transfer is real the first may be the better.", "HSE06": 534.79, "PBEsol": 534.82}, {"member": "Si(100)-(2×1), with one OH and one H on each dimer, and every OH on the same side of the row", "note": "1s of O in MoO2Cl2, bonded to Mo; its own record has a doubt; its sort is unchecked against measurements. Its energy was slow to settle, probably as electrons drifted into a level that the hole pulls down, so every functional's value may include some or all of that transfer.", "r²SCAN": 535.19, "HSE06": 535.41, "PBEsol": 535.22}]}, {"quantity": "shift from free MoO2Cl2's O bonded to Mo, in eV", "methods_and_checks": ["Plane-wave PAW DFT in VASP 6.6.1, as the difference of total energies with and without a core hole, corrected on a surface for the hole's periodic images. Each functional takes the same structure, which r²SCAN+rVV10 in our DFT code relaxed, mostly from a learned potential's proposal. Each element's binding energies are tied to one measured line, so the functionals' agreement on their size shows little, and it's their changes between members that test them. The runs have a frozen core, and on our test molecules r²SCAN's 2p shifts of Al, Si, P and S were on average 6 to 7% larger than all-electron PySCF's, by up to 0.6 eV, and some metals' were off by as large a share or more. A small shift whose initial- and final-state parts nearly cancel can be off by a larger one. A member with unlike atoms of an element gives the sort that its note names. Unless the quantity names an element, that atom can be of another element from one member to the next, as the one that binds comes first. Outside metals each face has its own zero, its vacuum level, so a change of binding energy between faces includes that of their potentials, and spectra wouldn't show it as it stands. Members can differ in their site and coverage, and their own records have the known errors."], "members": [{"member": "bare Si(100), with buckled dimers (p(2×2))", "note": "1s of O in MoO2Cl2, bonded to Mo, and to Si of the surface; the mean of 1 at -2.18 and 1 at -2.13 in r²SCAN; counted from free MoO2Cl2's O bonded to Mo; its own record has a doubt; its sort is unchecked against measurements. At least one line's energy was slow to settle, probably as electrons drifted into a level that the hole pulls down, so every functional's value may include some or all of that transfer.", "r²SCAN": -2.15, "HSE06": -2.3, "PBEsol": -2.17}, {"member": "Si(100)-(2×1), with one F on each dimer atom", "note": "1s of O in MoO2Cl2, bonded to Mo, and to Si of the surface; counted from free MoO2Cl2's O bonded to Mo; its own record has a doubt; its sort is unchecked against measurements. Its energy was slow to settle, probably as electrons drifted into a level that the hole pulls down, so every functional's value may include some or all of that transfer.", "r²SCAN": -1.55, "HSE06": -1.59, "PBEsol": -1.54}, {"member": "Si(100)-(2×1), with one NH₂ and one H on each dimer, and every NH₂ on the same side of the row", "note": "1s of O in MoO2Cl2, bonded to Mo; counted from free MoO2Cl2's O bonded to Mo; its own record has a doubt; its sort is unchecked against measurements. Its energy was slow to settle, probably as electrons drifted into a level that the hole pulls down, so every functional's value may include some or all of that transfer. Its values, but for PBEsol's, are from a second start, which stops sooner, with less transfer of electrons, and where a transfer is real the first may be the better.", "r²SCAN": -3.62, "HSE06": -3.65, "PBEsol": -3.64}, {"member": "Si(100)-(2×1), with one OH and one H on each dimer, and every OH on the same side of the row", "note": "1s of O in MoO2Cl2, bonded to Mo; counted from free MoO2Cl2's O bonded to Mo; its own record has a doubt; its sort is unchecked against measurements. Its energy was slow to settle, probably as electrons drifted into a level that the hole pulls down, so every functional's value may include some or all of that transfer.", "r²SCAN": -3.2, "HSE06": -3.03, "PBEsol": -3.24}], "agreement": {"margin": 0.1, "all methods": {"on_each_member's_sign": {"agree": 4, "disagree": 0}, "on_each_pair's_order": {"agree": 6, "disagree": 0}}, "HSE06 against r²SCAN": {"on_each_member's_sign": {"agree": 4, "disagree": 0}, "on_each_pair's_order": {"agree": 6, "disagree": 0}, "mean_difference": -0.0125, "mean_absolute_difference_as_percent_of_the_mean_size": 3.7, "mean_absolute_difference_in_changes_between_members_as_percent_of_their_mean_size": 13.4}, "PBEsol against r²SCAN": {"on_each_member's_sign": {"agree": 4, "disagree": 0}, "on_each_pair's_order": {"agree": 6, "disagree": 0}, "mean_difference": -0.0175, "mean_absolute_difference_as_percent_of_the_mean_size": 0.9, "mean_absolute_difference_in_changes_between_members_as_percent_of_their_mean_size": 2.1}}}, {"quantity": "shift from the substrate's own line, of a surface atom that the species has changed, in eV", "methods_and_checks": ["Plane-wave PAW DFT in VASP 6.6.1, as the difference of total energies with and without a core hole, corrected on a surface for the hole's periodic images. Each functional takes the same structure, which r²SCAN+rVV10 in our DFT code relaxed, mostly from a learned potential's proposal. Each element's binding energies are tied to one measured line, so the functionals' agreement on their size shows little, and it's their changes between members that test them. The runs have a frozen core, and on our test molecules r²SCAN's 2p shifts of Al, Si, P and S were on average 6 to 7% larger than all-electron PySCF's, by up to 0.6 eV, and some metals' were off by as large a share or more. A small shift whose initial- and final-state parts nearly cancel can be off by a larger one. A member with unlike atoms of an element gives the sort that its note names. Unless the quantity names an element, that atom can be of another element from one member to the next, as the one that binds comes first. Outside metals each face has its own zero, its vacuum level, so a change of binding energy between faces includes that of their potentials, and spectra wouldn't show it as it stands. Members can differ in their site and coverage, and their own records have the known errors."], "members": [{"member": "bare Si(100), with buckled dimers (p(2×2))", "note": "2p3/2 of surface Si bonded to 3 Si, and to O of the species; its sort is unchecked against measurements", "r²SCAN": 0.82, "HSE06": 0.83, "PBEsol": 0.74}, {"member": "Si(100)-(2×1), with one F on each dimer atom", "note": "2p3/2 of surface Si bonded to 2 Si, and to O of the species; its sort is unchecked against measurements", "r²SCAN": 0.6, "HSE06": 0.63, "PBEsol": 0.52}], "agreement": {"margin": 0.1, "all methods": {"on_each_member's_sign": {"agree": 2, "disagree": 0}, "on_each_pair's_order": {"agree": 1, "disagree": 0}}, "HSE06 against r²SCAN": {"on_each_member's_sign": {"agree": 2, "disagree": 0}, "on_each_pair's_order": {"agree": 1, "disagree": 0}, "mean_difference": 0.02, "mean_absolute_difference_as_percent_of_the_mean_size": 2.8, "mean_absolute_difference_in_changes_between_members_as_percent_of_their_mean_size": 9.1}, "PBEsol against r²SCAN": {"on_each_member's_sign": {"agree": 2, "disagree": 0}, "on_each_pair's_order": {"agree": 1, "disagree": 0}, "mean_difference": -0.08, "mean_absolute_difference_as_percent_of_the_mean_size": 11.3, "mean_absolute_difference_in_changes_between_members_as_percent_of_their_mean_size": 0.0}}}]}